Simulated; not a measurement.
{"material": "amorphous SiO₂/largely crystalline HfO₂ with an oxide layer of 75% Sc and 25% Ta", "family": "dipole layers between amorphous silica and largely crystalline hafnia", "design": {"dopant": "Ta", "codopant": "Sc", "share": 75}, "added_cations_1e14_per_cm2": {"Sc": 5.44, "Ta": 1.81}, "method": "Learned potentials made this structure. NEP89 quenched the two films, and PET-MAD relaxed them, and then, with every mass set to 25 u, melted the middle of the stack at 5000 K, held it at 3200 K for 4.5 ps, cooled it to 1400 K in 9 ps and then to 100 K, and relaxed it. r²SCAN at 500 eV (PAW, Γ point, dipole correction) then relaxed it for up to 12 steps, towards 0.12 eV/Å. Atoms tagged 0 stayed where the potentials put them, and those tagged 2 moved as one body. The undoped stacks' and crystalline oxides' values were calculated beforehand in the DFT code, with the same PAW files. A threshold shift is the vacuum step of a blank, which is the same stack with a layer of HfO₂, less this stack's.", "check_against_measurements": "This method missed its check: for six elements, differences between mean shifts were 0.32 V off, where 0.25 was allowed and predicting no change gives 0.44. That supports a large change's direction, and not its size. The other quantities are unchecked. Measured with Sc alone, in other stacks: −0.05 V for a whole film of its oxide, with fixed charge taken out (Adachi et al., ECS Transactions 11(4), 157, 2007).", "limits": "There is no silicon channel, gate metal or fixed charge, and the layer was put at the interface by hand. The potentials have no explicit long-range electrostatics. PET-MAD's energies favour large dipoles more than r²SCAN's do, so it probably exaggerates differences between layers. The slab's free faces can set its gap. The melt's height is fixed by an assumed volume for each oxide, which the added thickness mostly repeats.", "note": "This is one small glass. Its step scatters from glass to glass by 0.6 to 1.2 V, depending on the layer, so only the mean of many is a prediction. A state's shares are as the DFT code divides it among the atoms, and another division would give other shares.", "zero_of_the_shifts": "The blank only adds HfO₂ to HfO₂, which should shift nothing, yet its vacuum step lies 0.26 ± 0.05 V from that of the stack with no layer, for an unknown cause. So the zero of these shifts is unsure by about that much, and those from the blank were mostly more negative than the measured ones. This layer's mean shift is negative from the blank and positive from the stack with no layer, so the calculation doesn't show which way it moves a threshold.", "threshold_shift_of_all_cells_V": {"mean": -0.131, "standard_error": 0.081, "cells": 126, "mean_from_the_stack_with_no_layer": 0.129}, "r2SCAN": {"vacuum_step_hafnia_less_silica_eV": -1.099, "slab_gap_eV": 3.957, "highest_filled_state_shares": {"O": 0.96, "Si": 0.0, "Hf": 0.04, "Sc": 0.0, "Ta": 0.0}, "lowest_empty_state_shares": {"O": 0.36, "Si": 0.0, "Hf": 0.53, "Sc": 0.07, "Ta": 0.05}, "threshold_shift_V": 0.101, "largest_force_left_eV_per_angstrom": 0.112, "dopants": {"Sc": {"effective_coordination_number": 4.64, "oxygen_bond_angstrom": 2.08, "share_of_its_oxygens_on_Si": 0.48, "share_of_its_oxygens_on_Hf": 0.38}, "Ta": {"effective_coordination_number": 4.95, "oxygen_bond_angstrom": 1.93, "share_of_its_oxygens_on_Si": 0.33, "share_of_its_oxygens_on_Hf": 0.44}}, "Si_O_Si_bridges": 41, "oxygens_on_one_Si": 14, "O_O_bonds": 0}, "structure_from_the_learned_potentials": {"cell_angstrom": [10.5, 10.5, 29.0], "elements": "O O Si Si Si Si O Si O O O Si O O O O O O O O Si Si Si Si O O O O O O O Si O O O O O O Si O Si O O O Si Si Si Si O O Si Si Si O O O Si O O O O O O Si Si Si O O O O O O Hf O O O Hf O Hf O O Hf Hf O Hf O O O O Hf O Hf Hf O O O O O O O O O O O O O O O O Hf O O Hf Hf O Hf O O O O Hf Hf Hf O Hf Hf Hf Hf O O O O O O Hf O O O O Hf Hf O O Hf Sc Sc O O Sc Sc O O O Ta O Sc O O O O O O Sc O Ta O", "tags": "0100001111100111010100100100001000100110110110111110111110110001001100001121112222212221222111221122212121111112122221121212122112112221121121211111111111111111111111", "positions_angstrom": [[1.488, 1.186, 7.09], [3.826, 1.255, 10.382], [5.208, 3.607, 6.434], [2.001, 6.512, 8.655], [0.108, 1.765, 7.785], [2.524, 10.424, 6.864], [0.599, 3.376, 11.204], [7.982, 0.874, 12.051], [2.795, 5.65, 12.13], [4.671, 3.297, 12.327], [9.382, 3.341, 14.088], [10.142, 4.735, 8.085], [2.964, 9.984, 8.383], [9.594, 9.039, 10.669], [4.742, 9.358, 10.093], [6.926, 2.043, 12.237], [0.076, 7.246, 5.291], [8.016, 10.44, 13.388], [6.92, 10.474, 6.303], [7.02, 8.215, 10.756], [5.449, 0.636, 6.637], [6.545, 5.991, 6.576], [3.686, 6.337, 10.969], [3.738, 6.014, 6.299], [5.057, 3.62, 8.051], [6.496, 3.913, 10.312], [7.717, 6.801, 5.82], [5.443, 2.107, 5.957], [2.614, 6.814, 5.467], [1.752, 9.341, 5.932], [2.529, 7.104, 10.058], [5.653, 4.68, 9.114], [9.348, 0.839, 7.275], [1.266, 7.563, 7.659], [6.344, 4.739, 15.764], [9.539, 5.99, 7.264], [3.376, 6.123, 7.884], [5.553, 9.568, 12.653], [10.05, 4.606, 10.901], [9.103, 8.836, 6.406], [5.537, 8.669, 11.3], [0.187, 1.592, 9.382], [10.342, 3.314, 7.304], [9.496, 1.373, 11.79], [8.412, 4.551, 13.426], [9.23, 7.217, 6.22], [6.195, 3.436, 11.834], [8.967, 9.803, 14.523], [4.466, 5.296, 10.038], [9.326, 4.48, 9.453], [0.33, 1.79, 10.978], [4.172, 0.146, 9.262], [4.673, 10.016, 13.975], [8.806, 4.503, 11.873], [0.315, 5.978, 11.255], [1.338, 7.828, 12.823], [1.329, 6.256, 12.505], [7.96, 9.428, 8.5], [1.448, 0.812, 11.625], [7.517, 0.169, 10.697], [6.523, 4.466, 6.008], [3.907, 4.44, 5.871], [3.986, 0.092, 6.117], [8.091, 9.269, 10.104], [1.427, 7.761, 6.042], [8.323, 10.082, 7.073], [6.786, 4.268, 13.166], [4.731, 7.315, 11.672], [5.176, 6.732, 6.109], [1.083, 5.178, 8.695], [6.45, 5.825, 8.227], [5.37, 0.556, 8.256], [7.461, 10.001, 19.639], [3.787, 5.406, 18.009], [7.446, 4.394, 21.887], [5.292, 9.418, 15.36], [5.53, 8.947, 17.274], [9.155, 5.717, 20.033], [7.447, 8.175, 23.266], [0.451, 6.928, 21.684], [3.946, 4.4, 21.896], [5.697, 5.511, 22.17], [3.944, 8.178, 23.272], [6.164, 8.421, 19.468], [5.697, 0.266, 22.179], [0.446, 4.399, 21.896], [9.196, 1.629, 23.659], [5.157, 2.997, 18.933], [2.195, 1.634, 23.666], [3.946, 2.93, 23.29], [5.696, 1.631, 23.656], [0.235, 7.104, 19.593], [7.36, 6.755, 19.235], [2.534, 2.337, 18.168], [2.196, 9.326, 23.703], [2.196, 4.078, 23.709], [4.562, 1.17, 13.972], [0.292, 10.383, 18.16], [9.193, 4.074, 23.708], [0.449, 9.653, 21.886], [3.939, 1.681, 21.703], [3.764, 8.088, 17.827], [2.195, 6.884, 23.65], [7.291, 2.184, 15.466], [7.445, 1.676, 21.701], [0.423, 3.389, 19.269], [2.38, 10.497, 16.131], [5.591, 5.878, 19.951], [0.526, 5.691, 18.16], [5.477, 4.391, 17.566], [8.874, 6.971, 17.567], [3.934, 6.929, 21.686], [9.427, 8.962, 17.224], [0.448, 8.176, 23.271], [5.698, 9.322, 23.698], [2.196, 0.272, 22.184], [7.446, 9.649, 21.88], [9.084, 8.421, 19.465], [9.438, 4.27, 16.355], [3.944, 9.653, 21.886], [2.254, 9.607, 18.012], [0.446, 2.929, 23.291], [4.115, 1.473, 19.463], [9.197, 6.879, 23.638], [0.347, 1.389, 19.493], [9.196, 5.51, 22.17], [2.196, 5.516, 22.175], [3.829, 6.87, 19.492], [5.794, 0.48, 20.107], [5.699, 4.076, 23.709], [6.301, 7.07, 17.283], [2.177, 0.479, 19.958], [5.694, 6.882, 23.637], [0.448, 1.681, 21.704], [7.446, 2.927, 23.287], [2.275, 5.609, 20.046], [9.156, 0.533, 20.126], [9.195, 9.319, 23.696], [8.576, 8.45, 15.338], [9.368, 4.392, 18.35], [9.198, 0.266, 22.179], [9.19, 0.249, 15.844], [7.444, 6.923, 21.682], [2.054, 4.358, 18.309], [7.789, 6.2, 15.98], [3.387, 1.775, 12.277], [8.524, 5.919, 14.19], [0.477, 2.105, 15.769], [2.764, 1.977, 16.098], [0.543, 9.415, 11.904], [3.152, 9.534, 13.697], [9.011, 2.299, 17.967], [0.846, 5.428, 13.807], [0.841, 3.772, 14.754], [4.488, 3.018, 16.252], [1.634, 9.104, 14.87], [0.864, 8.436, 16.689], [1.926, 8.159, 19.508], [7.386, 4.835, 18.292], [10.455, 9.727, 13.832], [7.457, 9.836, 17.671], [1.884, 4.194, 16.263], [5.7, 3.046, 14.681], [2.168, 2.799, 13.912], [9.033, 2.258, 16.087], [4.197, 0.034, 18.063]]}, "structure_after_r2SCAN": {"cell_angstrom": [10.5, 10.5, 29.0], "elements": "O O Si Si Si Si O Si O O O Si O O O O O O O O Si Si Si Si O O O O O O O Si O O O O O O Si O Si O O O Si Si Si Si O O Si Si Si O O O Si O O O O O O Si Si Si O O O O O O Hf O O O Hf O Hf O O Hf Hf O Hf O O O O Hf O Hf Hf O O O O O O O O O O O O O O O O Hf O O Hf Hf O Hf O O O O Hf Hf Hf O Hf Hf Hf Hf O O O O O O Hf O O O O Hf Hf O O Hf Sc Sc O O Sc Sc O O O Ta O Sc O O O O O O Sc O Ta O", "tags": "0100001111100111010100100100001000100110110110111110111110110001001100001121112222212221222111221122212121111112122221121212122112112221121121211111111111111111111111", "positions_angstrom": [[1.488, 1.186, 7.09], [3.745, 1.207, 10.39], [5.208, 3.607, 6.434], [2.001, 6.512, 8.655], [0.108, 1.765, 7.785], [2.524, 10.424, 6.864], [0.471, 3.586, 11.218], [7.814, 1.05, 11.873], [2.728, 5.736, 12.115], [4.44, 3.352, 12.305], [9.124, 3.543, 14.037], [10.142, 4.735, 8.085], [2.964, 9.984, 8.383], [9.624, 9.274, 10.691], [4.755, 9.335, 10.044], [6.59, 2.012, 12.141], [0.076, 7.246, 5.291], [7.885, 10.521, 13.11], [6.92, 10.474, 6.303], [7.068, 8.376, 10.858], [5.449, 0.636, 6.637], [6.545, 5.991, 6.576], [3.68, 6.353, 10.954], [3.738, 6.014, 6.299], [5.057, 3.62, 8.051], [6.444, 3.895, 10.304], [7.717, 6.801, 5.82], [5.443, 2.107, 5.957], [2.614, 6.814, 5.467], [1.752, 9.341, 5.932], [2.55, 7.147, 10.034], [5.653, 4.68, 9.114], [9.348, 0.839, 7.275], [1.266, 7.563, 7.659], [5.795, 4.908, 15.628], [9.539, 5.99, 7.264], [3.376, 6.123, 7.884], [5.344, 9.608, 12.626], [9.934, 4.818, 10.877], [9.103, 8.836, 6.406], [5.52, 8.696, 11.292], [0.127, 1.705, 9.381], [10.342, 3.314, 7.304], [9.229, 1.797, 11.704], [8.171, 4.748, 13.346], [9.23, 7.217, 6.22], [5.962, 3.446, 11.788], [8.801, 9.975, 14.291], [4.441, 5.287, 10.032], [9.263, 4.559, 9.424], [0.134, 2.017, 10.957], [4.172, 0.146, 9.262], [4.311, 10.117, 13.789], [8.681, 4.862, 11.839], [0.271, 6.184, 11.108], [1.308, 7.884, 12.855], [1.244, 6.342, 12.416], [7.96, 9.428, 8.5], [1.219, 1.041, 11.631], [7.496, 0.353, 10.481], [6.523, 4.466, 6.008], [3.907, 4.44, 5.871], [3.986, 0.092, 6.117], [8.109, 9.399, 10.106], [1.427, 7.761, 6.042], [8.323, 10.082, 7.073], [6.607, 4.294, 13.06], [4.776, 7.296, 11.635], [5.176, 6.732, 6.109], [1.083, 5.178, 8.695], [6.45, 5.825, 8.227], [5.37, 0.556, 8.256], [6.903, 10.204, 19.44], [3.21, 5.632, 17.818], [6.833, 4.608, 21.691], [4.574, 9.332, 15.181], [5.012, 9.09, 17.11], [8.56, 5.893, 19.869], [6.834, 8.389, 23.07], [-0.162, 7.143, 21.489], [3.334, 4.614, 21.701], [5.084, 5.725, 21.974], [3.332, 8.392, 23.076], [5.574, 8.649, 19.254], [5.084, 0.481, 21.983], [-0.166, 4.613, 21.7], [8.583, 1.843, 23.463], [4.552, 3.261, 18.867], [1.582, 1.848, 23.47], [3.333, 3.144, 23.094], [5.084, 1.845, 23.461], [-0.436, 7.303, 19.364], [6.781, 6.987, 19.097], [1.984, 2.555, 18.008], [1.584, 9.54, 23.507], [1.583, 4.293, 23.514], [4.405, 1.242, 13.947], [-0.261, 10.524, 17.977], [8.58, 4.289, 23.512], [-0.164, 9.867, 21.691], [3.326, 1.895, 21.507], [3.241, 8.326, 17.72], [1.582, 7.098, 23.454], [6.913, 2.337, 15.276], [6.832, 1.891, 21.505], [-0.089, 3.557, 19.158], [1.914, 10.567, 15.908], [4.994, 6.102, 19.774], [-0.116, 5.796, 17.988], [4.907, 4.598, 17.449], [8.38, 7.26, 17.483], [3.322, 7.143, 21.49], [8.921, 9.187, 16.971], [-0.165, 8.39, 23.075], [5.086, 9.536, 23.502], [1.584, 0.486, 21.988], [6.834, 9.863, 21.684], [8.411, 8.614, 19.448], [8.639, 4.465, 16.323], [3.332, 9.868, 21.691], [1.691, 9.771, 17.853], [-0.167, 3.144, 23.095], [3.543, 1.685, 19.298], [8.585, 7.093, 23.442], [-0.232, 1.569, 19.3], [8.584, 5.724, 21.974], [1.583, 5.73, 21.979], [3.22, 7.051, 19.324], [5.192, 0.658, 19.897], [5.087, 4.29, 23.513], [5.799, 7.25, 17.12], [1.607, 0.652, 19.754], [5.082, 7.096, 23.441], [-0.165, 1.895, 21.508], [6.833, 3.142, 23.091], [1.688, 5.775, 19.855], [8.567, 0.751, 19.93], [8.582, 9.534, 23.5], [8.317, 8.664, 15.098], [8.777, 4.488, 18.295], [8.585, 0.48, 21.984], [8.876, 0.481, 15.584], [6.832, 7.137, 21.487], [1.478, 4.563, 18.125], [7.331, 6.189, 15.941], [3.17, 1.713, 12.265], [8.13, 6.083, 14.171], [0.114, 2.381, 15.735], [2.48, 1.981, 16.091], [0.678, 9.553, 11.851], [2.762, 9.991, 13.244], [8.595, 2.408, 17.815], [0.587, 5.468, 13.593], [0.676, 3.816, 14.552], [4.116, 3.108, 16.186], [1.389, 9.086, 14.757], [0.407, 8.586, 16.503], [1.296, 8.301, 19.286], [6.813, 5.058, 18.159], [10.321, 9.842, 13.687], [6.938, 10.016, 17.45], [1.512, 4.479, 16.058], [5.283, 3.197, 14.554], [2.043, 2.77, 13.901], [8.626, 2.483, 15.907], [3.598, 0.36, 17.76]]}, "run_times": ["melt and quench of 2 cells with the learned potential PET-MAD, 64 runs (166 atoms): 2,144 to 5,477 s each on 4 vCPUs (AMD EPYC, Intel Xeon).", "r²SCAN relaxation, 127 runs (166 atoms): 121 to 1,001 s each on 16 vCPUs (AMD EPYC, Intel Xeon).", "HSE06 single point, 4 runs (166 atoms): 422 to 528 s each on 16 vCPUs (AMD EPYC)."]}